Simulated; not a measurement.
{"formula": "GeI2", "space_group": "P-3m1", "property": "relaxed structure and ground state", "method": {"name": "OFR2", "program": "VASP 6.6.1", "in_general": "The crystal is relaxed with density functional theory in VASP, a plane-wave PAW code, using OFR2, a meta-GGA functional that takes the density's Laplacian in place of the orbitals' kinetic energy, with spin. DFT starts from a learned potential's guess (PET-MAD or PET-OMat) where that lies near the starting structure, and from the starting structure too where the guess goes far. A few collinear magnetic orders are tried wherever a moment survives, and the relaxation keeps the starting symmetry unless such an order lowers it. All this is at 0 K, for perfectly ordered crystals, without zero-point energy, spin–orbit coupling, a Hubbard U or long-range dispersion forces. VASP gives the energies, forces and stresses, and our own optimiser moves the atoms and the cell, with the stress corrected for the finite cutoff. In our tests 14 of 17 magnets with up to four atoms gave a result, for 4 to 38 core-hours each, and most larger ones hadn't after three hours on 16 CPUs. Its stress missed its energy's slope by enough to move the volumes of elemental H, Mn and Fe by 4 to 5%, and its forces on Zr were noisy by up to 0.08 eV/Å. Two elements that it doesn't take here converged in it to energies that seem too low by over 0.1 eV per atom, and a compound could do the same.", "caveats": ["Spin–orbit coupling, which is left out, may narrow this gap. In our tests on 207 iodides, pooled over methods from PBE and r²SCAN to hybrids and G₀W₀, it took 0.2 eV off the gap in the median, and up to 0.5.", "In our tests this functional took one or more elements, which it isn't run on, to energies that seem too low by over 0.1 eV per atom. A compound could do the same."]}, "values": {"volume_Å3_per_atom": 35.14, "density_g_per_cm3": 5.14, "formation_energy_eV_per_atom": -0.295, "band_gap_eV": 2.01, "least_direct_gap_eV": 2.07, "magnetic_order": "none"}, "structure": {"cell": {"a": 4.196, "c": 6.913}, "sites": [["Ge", "1a", 0, 0, 0], ["I", "2d", "1/3", "2/3", 0.2506]], "relaxed_in": "OFR2", "starting_structure": "a calculated one from the Materials Cloud three-dimensional crystals database, as copied in the data set Massive Atomic Diversity", "before_relaxation": {"space_group": "P-3m1", "cell": {"a": 4.191, "c": 6.873}, "sites": [["Ge", "1a", 0, 0, 0], ["I", "2d", "1/3", "2/3", 0.252]]}}, "notes_on_the_results": {"notes": ["Relaxed GeI₂: space group P-3m1, 3 atoms in the primitive cell, 35.14 Å³ per atom, 5.14 g/cm³", "Neighbours: Ge has 6 I at 2.98 Å [GeI₆ octahedron]. I has 3 Ge at 2.98 Å.", "The strongest bonds, judged by their lengths, form layers, and the shortest contact between those is I–I at 4.21 Å.", "Formation energy: −0.295 eV per atom, from Ge (space group Fd-3m) and solid I₂ (space group Cmce).", "Magnetism: no moments survive from a start with parallel spins.", "Band gap (OFR2): 2.01 eV, indirect, from a point near k = (0.11, 0.01, 0.4) to A. At their nearest, the two edges' k-points lie 0.23 Å⁻¹ apart. The least direct gap is 2.07 eV, at A. Spin–orbit coupling, which is left out, may narrow this gap. In our tests on 207 iodides, pooled over methods from PBE and r²SCAN to hybrids and G₀W₀, it took 0.2 eV off the gap in the median, and up to 0.5. Here k is in the reciprocal axes of the conventional cell."]}, "run_times": {"this_calculation": ["VASP, OFR2 single point (3 atoms, 75 k-points, spin-polarised, light settings): 54 s on 4 vCPUs (AMD EPYC).", "The learned potential PET-OMat, finite-difference Hessian to precondition DFT's relaxation, 2 runs (3 atoms): 10 to 11 s each on 4 vCPUs (AMD EPYC).", "VASP, OFR2 relaxation, 2 runs (3 atoms): 4.8 min (75 k-points, 5 steps) and 8.6 min (240 k-points, 3 steps) on 4 vCPUs (AMD EPYC).", "VASP, OFR2 single point with band energies, 2 runs (3 atoms, 144 k-points): 1.8 min (bands at 26 k-points) and 3.5 min (bands at 138 k-points) on 4 vCPUs (AMD EPYC).", "Together these used 80 vCPU-minutes."]}}